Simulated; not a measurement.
{"formula": "RaSrPo2", "space_group": "R-3m", "property": "spin–orbit splittings at the band edges", "method": {"name": "r²SCAN with spin–orbit coupling", "program": "dft", "known_error": "In our tests on 11 semiconductors with no atom heavier than tellurium, r²SCAN's split-off energies were typically 5% under the measured ones (in Carrier and Wei, arXiv:cond-mat/0403409), while its gaps are usually too narrow, and its spin splittings have had only one test against measurement (Sakano et al., arXiv:1205.3005)."}, "notes": ["The bands, and so the gap, were made self-consistent with spin–orbit coupling, with no atom moved.", "The crystal has an inversion, which with time reversal keeps every level twofold, so no band's spins are split.", "Coordinates of k are in the reciprocal axes of the conventional cell.", "The remaining notes are on the crystal's structure and ground state.", "Nearly all the compounds of Po and Ra from which the hull is built are copies of like elements' compounds, so a missing competing phase is likelier than usual.", "Without spin–orbit coupling, the gap in r²SCAN+rVV10 of a compound of Pb, Bi or Po can be far wider than the real one, as it is in PbTe and Bi₂Te₃.", "With spin–orbit coupling a gap in r²SCAN+rVV10 is usually too narrow, so it needn't be nearer the real one than the gap without."], "structure": {"cell": {"a": 5.001, "c": 24.578}, "sites": [["Ra", "3a", 0, 0, 0], ["Sr", "3b", 0, 0, 0.5], ["Po", "6c", 0, 0, 0.2434]], "relaxed_in": "r²SCAN+rVV10", "starting_structure": "a guess, made by putting other elements into another crystal's structure, with its cell estimated from like compounds, by learned potentials and a fit to DFT's volumes"}, "values": {"r²SCAN_gap_without_the_coupling_eV": 1.94, "r²SCAN_gap_with_the_coupling_eV": 1.21, "valence_top_at": "Γ", "conduction_bottom_at": "zone-boundary point k = (0, 0.5, 1)", "valence_spin_splitting_meV": 0, "valence_spin_splitting_coefficient_α_eV_Å": 0, "conduction_spin_splitting_meV": 0, "conduction_spin_splitting_coefficient_α_eV_Å": 0}, "ground_state": {"method": "r²SCAN+rVV10", "program": "dft", "energy_above_hull_meV_per_atom": 13, "magnetic_order": "none"}, "notes_on_the_results": {"notes": ["Without the coupling, the valence edge at Γ has three levels within 42 meV. With it, the second pair of levels there lies 36 meV lower than the first, and the third 1.25 eV lower. The closest fit to one threefold level has a split-off energy of 1.23 eV. That doesn't count as a value, since without the coupling another level lies 1.03 eV lower, and the coupling here may be strong enough to mingle the two.", "Without the coupling, the conduction edge isn't a threefold level that lies clear of the other bands, so it gets no split-off energy."]}, "run_times": {"this_property": ["r²SCAN single point, 2 runs (4 atoms): 8 s (64 k-points) and 15 s (256 k-points) on 4 vCPUs (Intel Xeon).", "r²SCAN single point with band energies, 2 runs (4 atoms, 64 k-points): 9 s (bands at 8 k-points) and 13 s (bands at 35 k-points) on 4 vCPUs (Intel Xeon).", "r²SCAN+SOC single point with band energies (4 atoms, 64 k-points, with a search for the band edges over many further k-points): 74 s on 16 vCPUs (Intel Xeon).", "Together these used 23 vCPU-minutes."]}}